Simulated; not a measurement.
{"formula": "GdTa7O19", "space_group": "P-6c2", "property": "surface energy and band edges", "of": {"face": "(1 0 -1 4)", "terminations": ["O, with O at 0.10 Å and Ta at 0.32 Å beneath it as cut", "O, with O at 0.35 Å and Ta2O at 0.51 Å beneath it as cut"]}, "method": {"name": "r²SCAN on a slab", "program": "dft"}, "notes": ["The cut parts a slightly buckled plane of atoms, and a face that ends in the whole plane can have very different values.", "The cut breaks 14.2 Ta–O (1.91 to 2.45 Å) and 2.2 Gd–O (2.41 to 2.62 Å) bonds per nm², for the two new faces together.", "The slab's two sides differ, so its energy and stress are their means, and any pair of numbers is in the order of the terminations.", "The slab is bare and stoichiometric. A learned potential (PET-OMat, with Tb for Gd) chose its cut.", "The values leave out spin–orbit coupling.", "The remaining notes are on the crystal's structure and ground state.", "In a wide-gap oxide of Ti, V, Nb, Ta, Mo or W, the gap in r²SCAN is typically 0 to 15% below the measured edge of absorption, by our tests.", "With spin–orbit coupling a gap in r²SCAN is usually too narrow, so it needn't be nearer the real one than the gap without.", "r²SCAN can choose the wrong magnetic order, or give one to a crystal that really has none."], "caution": "Some of these results are doubtful; see the notes after them.", "values": {"mean_surface_energy_J_per_m2": null, "ionisation_energy_eV": null, "electron_affinity_eV": null}, "structure": {"cell": {"a": 6.219, "c": 19.933}, "sites": [["Gd", "2a", 0, 0, 0], ["Ta", "2c", "1/3", "2/3", 0], ["Ta", "12l", 0.0268, 0.3338, 0.1559], ["O", "4g", 0, 0, 0.1315], ["O", "4h", "1/3", "2/3", 0.1669], ["O", "6k", 0.044, 0.2899, 0.25], ["O", "12l", 0.0969, 0.3809, 0.0563], ["O", "12l", 0.4205, 0.0871, 0.6534]], "relaxed_in": "r²SCAN", "starting_structure": "a calculated one from the Materials Project", "slab": {"atoms": 270, "thickness_A": 18.3, "surface_cell": {"a": 6.22, "b": 29.35, "gamma": 90.0}}}, "ground_state": {"method": "r²SCAN", "program": "dft", "energy_above_hull_meV_per_atom": 0, "magnetic_order": "ferromagnetic", "kind_of_order_is_decided_in_this_method": false}, "notes_on_the_results": {"notes": ["As cut, the slab has an electric field inside, from a polar cut or from charge that passes between its sides, and it wasn't relaxed. Another termination of this face needn't have one. Such a field tilts a slab's levels, and makes its energy depend on its thickness. So its figures are unreliable, and none is given as a value.", "The remaining notes are on the crystal's structure and ground state.", "The magnetic order is undecided, since the lowest states are too close to rank with confidence.", "The ground state's band edges weren't searched for again with spin–orbit coupling, so its gap with that may be too wide."], "on_the_method": {"known_error": "None applies, since it gives no value."}}, "run_times": {"this_property": ["The learned potential PET-OMat, first guess at the structure, which DFT may not use (54 atoms): 9 s on 4 vCPUs (Intel Xeon).", "The learned potential PET-OMat, screening and relaxations of candidate slabs, 10 runs: from 11 s (at most 96 atoms) to 12 min (at most 200 atoms, 5 faces) on 16 vCPUs, summing to 39 min.", "r²SCAN single point, 14 runs (spin-polarised): from 48 s (54 atoms, 24 k-points) to 25 min (270 atoms, 4 k-points, cell with vacuum) on 16 vCPUs (AMD EPYC), summing to 2.4 h.", "r²SCAN single point, 6 runs (spin-polarised): from 5.3 min (54 atoms, 351 k-points) to 75 min (270 atoms, 27 k-points, cell with vacuum) on 32 vCPUs, summing to 3.0 h.", "r²SCAN single point, 4 runs (54 atoms, spin-polarised): from 1.7 min (20 k-points) to 10 min (40 k-points) on 4 vCPUs, summing to 18 min.", "r²SCAN relaxation in a fixed cell, 2 runs (3 k-points, spin-polarised, cell with vacuum, 8 steps): 3.0 min (108 atoms) and 6.3 min (162 atoms) on 16 vCPUs.", "r²SCAN single point with band energies, 2 runs (spin-polarised): 33 s (54 atoms, 32 k-points, bands at 1 k-point) and 7.8 min (162 atoms, 4 k-points, bands at 11 k-points, cell with vacuum) on 16 vCPUs (AMD EPYC).", "r²SCAN single point with band energies (54 atoms, 9 k-points, bands at 1 k-point, spin-polarised): 54 s on 4 vCPUs (AMD EPYC).", "HSE06 single point with band energies (54 atoms, 9 k-points, bands at 1 k-point, spin-polarised): 48 s on 32 vCPUs (AMD EPYC).", "HSE06 single point (108 atoms, 2 k-points, spin-polarised, cell with vacuum): 5.3 min on 16 vCPUs (AMD EPYC).", "r²SCAN single point, out of memory, 2 runs (270 atoms, 27 k-points, spin-polarised, cell with vacuum): 14 to 16 s each on 16 vCPUs.", "Together these used 153 vCPU-hours.", "These runs were for 7 cuts of its faces together."]}}